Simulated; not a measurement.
{"formula": "Li2Ti2Ir2GaSi", "space_group": "P-4m2", "property": "electric field gradients and quadrupole couplings", "method": {"name": "r²SCAN", "program": "dft", "known_error": "These runs use the DFT code's usual PAW data, as the ground state did."}, "notes": ["The gradients are for atoms at rest. Vzz is the tensor's principal value of largest size. A coupling is the size of eQVzz/h, for the isotope's tabulated quadrupole moment Q (Stone, IAEA, INDC(NDS)-0833, 2021). A site's number counts its element's sites in the structure's order.", "Spin–orbit coupling is left out, which can move the gradients at and beside Ir. In our tests it moved some heavy elements' by next to nothing, and Bi's in Bi₂Se₃ by over half.", "The gradients are those of the magnetic state, whose order, uneven filling of the orbitals or slight distortion can give a site a gradient or an asymmetry that the structure's symmetry forbids. Where it makes a site's atoms differ, the largest is given. An NQR line leaves out the hyperfine field of that order, which would split it."], "caution": "Some of these results are doubtful; see the notes after them.", "values": {"sites": {"Li": {"Vzz_1e21_V_per_m2": 0.0}, "Ti1": {"Vzz_1e21_V_per_m2": 0.14, "asymmetry": 0.0, "isotope": "49Ti", "quadrupole_coupling_size_MHz": 0.859, "highest_NQR_line_MHz": 0.184}, "Ti2": {"Vzz_1e21_V_per_m2": -0.05, "asymmetry": 0.0, "isotope": "49Ti", "quadrupole_coupling_size_MHz": 0.276, "highest_NQR_line_MHz": 0.059}, "Ir": {"Vzz_1e21_V_per_m2": 6.92, "asymmetry": 0.46, "Vzz_axis": "at right angles to c", "isotope": "191Ir", "quadrupole_coupling_size_MHz": 136, "highest_NQR_line_MHz": 70.6}, "Ga": {"Vzz_1e21_V_per_m2": -0.4, "asymmetry": 0.0, "isotope": "69Ga", "quadrupole_coupling_size_MHz": 1.64, "highest_NQR_line_MHz": 0.82}, "Si": {"Vzz_1e21_V_per_m2": 0.18, "asymmetry": 0.0}}}, "structure": {"cell": {"a": 4.246, "c": 6.024}, "sites": [["Li", "2g", 0, 0.5, 0.2522], ["Ti", "1a", 0, 0, 0], ["Ti", "1c", 0.5, 0.5, 0.5], ["Ir", "2g", 0, 0.5, 0.7405], ["Ga", "1b", 0.5, 0.5, 0], ["Si", "1d", 0, 0, 0.5]], "relaxed_in": "r²SCAN", "starting_structure": "a calculated one from the Open Quantum Materials Database"}, "ground_state": {"method": "r²SCAN", "program": "dft", "energy_above_hull_meV_per_atom": 0, "magnetic_order": "ferromagnetic", "kind_of_order_is_decided_in_this_method": false}, "notes_on_the_results": {"notes": ["By Löwdin's projections in the DFT code, Ir's d orbitals hold 8.07 electrons, and dxy + dx²−y² − (dxz + dyz)/2 − dz² is −0.01, with z along the axis of Vzz. These counts move charge from anions to cations, so they compare only between sites with like neighbours, and to about 0.03 electron. A positive imbalance makes Vzz more positive, but uneven p orbitals, which aren't counted, often outweigh it.", "At Li, Vzz is under 0.005 in size, and is counted as zero.", "The gradient at Ir is less sure than the known error says.", "At Ti1, Ti2, Ga and Si, a coarser mesh of k-points may change the gradient by up to a quarter, or by 0.04 × 10²¹ V/m² where it is small.", "The remaining notes are on the crystal's structure and ground state.", "The magnetic order is undecided, since the lowest states are too close to rank with confidence. DFT often gives a metal weak moments that the real one lacks, so this one's may not be real.", "We don't give the band gap with spin–orbit coupling, which is in doubt."]}, "run_times": {"this_property": ["r²SCAN single point with electric field gradients (8 atoms, 3,528 k-points, spin-polarised): 5.3 min on 4 vCPUs (Intel Xeon).", "r²SCAN single point with electric field gradients on a coarser k-mesh as a check (8 atoms, 1,694 k-points, spin-polarised): 5.3 min on 4 vCPUs (Intel Xeon).", "r²SCAN single point (8 atoms, 768 k-points, spin-polarised): 2.1 min on 4 vCPUs (Intel Xeon).", "Together these used 51 vCPU-minutes."]}}